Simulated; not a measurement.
{"formula": "CsNaInI3", "space_group": "P2_1/m", "property": "orbital make-up of the electronic states", "method": {"name": "r²SCAN+rVV10, with Löwdin's projections of the states", "program": "our DFT code", "known_error": "In our tests on 61 crystals, our DFT code and VASP agreed within 0.05 eV on a centre and 1 point on a share nine times in ten, but another choice of orbitals often changes a share by 10 to 60% of itself, and typically moves a centre by 0.1 eV, or by 0.3 for an early metal's d and 0.7 for a metal's p."}, "notes": ["Our DFT code projects the states on free atoms' orbitals, made orthogonal by Löwdin's method, and our own script averages over energy, so counts and shares are approximate.", "A shell's centre is the mean energy of the middle 80% of its filled states, over all its element's atoms, and its marks are the means around their 10% and 90% points. Its count includes its share of the bonds, so a formally empty shell has one too.", "Energies are from the valence-band top, and states are counted down to −17 eV. A shell may have gaps between its marks, so its centre is a mean and needn't be a level. Weight in a distant band can pull a mark far out, and the centre too.", "The shares of the highest filled and the lowest empty state are means over any states that are degenerate with them. Those within 0.3 eV can differ, since a flatter band nearby can outweigh that state.", "The rest of the states lies in shells that aren't named, such as most elements' outer s, or in no orbital, as between the atoms. Most metals' empty p shells aren't projected on, so their neighbours' counts and shares take in part of that weight.", "The empty d shell of Cs isn't projected on, so the other atoms' shares take in part of that weight.", "These states are calculated without spin–orbit coupling, which would split Cs 5p, I 5p and In 5p.", "The remaining notes are on the crystal's structure and ground state.", "The gap of a halide in r²SCAN+rVV10 is typically 25 to 35% too narrow, by our tests."], "values": {"filled_shells": {"Cs 5p": {"electrons_per_atom": 6.0, "centre_eV": -8.22, "lower_mark_eV": -8.3, "upper_mark_eV": -8.2}, "In 5s": {"electrons_per_atom": 1.9, "centre_eV": -2.89, "lower_mark_eV": -4.5, "upper_mark_eV": -0.2}, "In 5p": {"electrons_per_atom": 1.1, "centre_eV": null, "lower_mark_eV": null, "upper_mark_eV": -1.5}, "I 5p": {"electrons_per_atom": 5.5, "centre_eV": -1.96, "lower_mark_eV": -3.1, "upper_mark_eV": -1.0}}, "shares_within_0.3_eV_of_the_valence_band_top_percent": {"I 5p": 60, "In 5s": 35, "In 5p": 2, "the rest": 3}, "shares_within_0.3_eV_of_the_conduction_band_bottom_percent": {"In 5p": 73, "I 5p": 10, "the rest": 17}, "shares_of_the_highest_filled_state_percent": {"I 5p": 62, "In 5s": 35, "In 5p": 2, "the rest": 2}, "shares_of_the_lowest_empty_state_percent": {"In 5p": 72, "I 5p": 10, "the rest": 17}}, "structure": {"cell": {"a": 9.085, "b": 5.358, "c": 11.454, "beta": 112.58}, "sites": [["Cs", "2e", 0.2397, 0.25, 0.2678], ["Na", "2e", 0.1564, 0.25, 0.6415], ["In", "2e", 0.6923, 0.25, 0.1199], ["I", "2e", 0.0859, 0.25, 0.8914], ["I", "2e", 0.5282, 0.25, 0.8213], ["I", "2e", 0.7849, 0.25, 0.4818]], "relaxed_in": "r²SCAN+rVV10", "starting_structure": "a calculated one from the Alexandria database"}, "ground_state": {"method": "r²SCAN+rVV10", "program": "our DFT code", "energy_above_hull_meV_per_atom": 68, "magnetic_order": "none"}, "notes_on_the_results": {"notes": ["Part of In 5p lies far down, among the s bands, which pull its lower mark down to −12.1 eV, and can pull its centre too, which comes out at −3.55 eV, so neither is given as a value.", "The highest energy at which Cs 5p holds most of the states is −8.13 eV, and the next band begins 3.55 eV above that."]}, "run_times": {"this_property": ["Our DFT code, r²SCAN+rVV10 single point with density of states (12 atoms, 45 k-points, 462-point k-mesh for the density of states): 59 s on 16 vCPUs (Intel Xeon)."]}}